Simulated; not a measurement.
{"formula": "CaFe2Ge3", "space_group": "Cmcm", "property": "magnetic ground state among collinear orders", "method": {"name": "r²SCAN", "program": "dft", "known_error": "On metals of V to Ni other than oxides and halides in our tests, it told rightly whether a magnet has a net moment or is an antiferromagnet in 82 of 96, made strong magnets' net moments 14% too large on average, and gave moments to 13 of 22 that have no magnetic order. Its competing phases and elements may have used any of our builds. Put on one zero, their energies agreed within 0.13 meV per atom in nine of ten, but about one magnetic run in fifty ended in another state."}, "notes": ["The moments are spins alone, and a site's is that within a sphere whose radius is about 0.4 of its atom's shortest bond.", "r²SCAN puts the magnetic metals Cr, Fe and Co too low in energy beside many of their compounds, so one that has been made can seem unstable, most of all where that element is among its competing phases.", "Plain r²SCAN's moments in the antiferromagnetic metals that we tested were about right where the measured ones are large, but 1 to 2 μB too high where those are about 2 μB or less. Plain r²SCAN also gives moments, small or large, to many metals that have no magnetic order."], "caution": "Some of these results are doubtful; see the notes after them.", "structure": {"cell": {"a": 10.09, "b": 7.588, "c": 5.262}, "sites": [["Ca", "4c", 0, 0.1638, 0.25], ["Fe", "8e", 0.3013, 0, 0], ["Ge", "4c", 0, 0.5645, 0.25], ["Ge", "8g", 0.178, 0.7943, 0.25]], "relaxed_in": "r²SCAN", "starting_structure": "a calculated one from the Alexandria database"}, "values": {"magnetic_order": "antiferromagnetic", "kind_of_order_is_decided_in_this_method": true, "net_moment_μB_per_formula_unit": 0.0, "site_moments_μB": {"Fe": [2.28, -2.28]}, "list_of_orders": [{"order": "the ground state's order (spins opposed in none of the Fe–Fe pairs at 2.63 Å, all at 3.93 Å and all at 4.01 Å)", "energy_meV_per_magnetic_atom": -145}, {"order": "spins opposed in none of the Fe–Fe pairs at 2.63 Å, none at 3.93 Å and all at 4.01 Å", "energy_meV_per_magnetic_atom": -39}, {"order": "parallel spins", "energy_meV_per_magnetic_atom": 0}, {"order": "spins opposed in all of the Fe–Fe pairs at 2.63 Å, all at 3.93 Å and all at 4.01 Å", "energy_meV_per_magnetic_atom": 58}]}, "ground_state": {"method": "r²SCAN", "program": "dft", "energy_above_hull_meV_per_atom": 167}, "notes_on_the_results": {"notes": ["By their coarse meshes of k-points, the list's energies can be several meV off.", "Spins are parallel out to 2.63 Å, and opposed in all of the Fe–Fe pairs at 3.93 Å and in all at 4.01 Å. The spins form alternating (110) layers, 2.4 to 3.7 Å apart.", "This is the lowest state found from 29 collinear starts. The list's distances and energies, per Fe, are from rougher runs with fewer k-points, on one structure close to the final one. With the two compared states relaxed and with the full k-points, this state lies 102 meV per Fe below parallel spins. The list leaves out further states, from +75 up."]}}